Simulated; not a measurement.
{"formula": "CdBeS2", "space_group": "Pna2_1", "property": "self-trapping of a carrier as a small polaron", "of": {"carrier": "hole"}, "method": {"name": "r²SCAN supercell at one k-point, searched from several distortions in PBEsol, with the carrier's self-interaction avoided by taking its energy from an orbital of the distorted, neutral cell and its forces from a run with a twentieth of it, and corrected for the cell's size", "program": "VASP 6.6.1, with our DFT code for the permittivities, and pydefect 0.10.1 for the correction", "known_error": "In 34 cases in oxides and halides, of which only three were free holes, it agreed with measurement on whether a carrier traps itself."}, "notes": ["A starting distortion around a single atom was calculated for S, and for no other element.", "The remaining notes are on the crystal's structure and ground state.", "The gap in r²SCAN is typically 20 to 30% too narrow, by our tests."], "values": {"trapping_energy_eV": 0.0}, "structure": {"cell": {"a": 6.443, "b": 7.657, "c": 6.196}, "sites": [["Cd", "4a", 0.0892, 0.1223, 0], ["Be", "4a", 0.0707, 0.6257, 0.0008], ["S", "4a", 0.0502, 0.596, 0.6592], ["S", "4a", 0.1111, 0.1543, 0.5927]], "relaxed_in": "r²SCAN", "starting_structure": "a calculated one from the Alexandria database"}, "ground_state": {"method": "r²SCAN", "program": "our DFT code", "energy_above_hull_meV_per_atom": 31, "magnetic_order": "none"}, "notes_on_the_results": {"notes": ["The supercell has 64 atoms, and its images lie 11.8 Å apart. In that cell, at one mean-value k-point, away from Γ, VASP relaxed four starting distortions with PBEsol, and then with r²SCAN the lowest that stayed localised and the likeliest that didn't. In r²SCAN, at that k-point, the undistorted cell's highest filled orbital is 85% on S and 10% on Cd, counting only what lies within spheres about the atoms.", "No self-trapped hole was found. Held on a pair of S that were 3.43 Å apart, it costs 0.30 eV more than a free hole at the valence-band top, and is on the verge of spreading out. So the trapping energy is given as 0. A large polaron, wider than the cell, isn't ruled out."]}, "run_times": {"this_property": ["Our DFT code, r²SCAN single point (16 atoms, 36 k-points): 12 s on 4 vCPUs (AMD EPYC).", "Our DFT code, r²SCAN DFPT Γ-point phonons, permittivity and Born charges with their ground state (16 atoms, 36 k-points, further k-points of its own for the field's response): 2.8 min on 4 vCPUs (Intel Xeon 6975P-C).", "pydefect, finite-size charge corrections, 4 runs: 2 to 3 s each on 4 vCPUs (AMD EPYC), summing to 11 s."]}}